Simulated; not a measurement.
{"formula": "LaSi3N5", "space_group": "P2_12_12_1", "property": "thermal expansion", "method": {"name": "the quasi-harmonic approximation to first order (Grüneisen's relation), by finite displacements in r²SCAN", "program": "The DFT code for the forces and stresses, with our own scripts for the phonons and their sums", "known_error": "In our test of r²SCAN on 31 insulators without moments, mostly simple and all bonded in three dimensions, the mean coefficient near 300 K was typically 9% from the measured one, and nine in ten were within 20%, while the seven whose axes were compared, all uniaxial, were typically 1 × 10⁻⁶/K off along an axis and 4 at worst, which a crystal that expands more may exceed."}, "notes": ["The phonons are frozen waves at 2 special wavevectors, in supercells of up to 72 atoms, with the crystal pulled and pushed by up to 0.8%.", "The modes and the stiffness are kept as at 0 K, so above 300 K a real crystal's coefficient usually rises further than these do.", "The full quasi-harmonic approximation, which lets the crystal soften as it swells and here, as a simplification, takes each frequency as a straight line in the strain, tends to overshoot in insulators.", "The listed modes are at the volume of 0 K, and their Grüneisen parameters are for pressure from all sides. A single mode's is less sure than a group's, above all at a low frequency.", "Left out are defects, melting and other changes of phase, and any anharmonicity beyond the modes' shift with strain.", "A mean coefficient is over the directions, and at one temperature unless a range is named. The bulk moduli are Reuss's bound. Those at 0 and 300 K are the static lattice's at those temperatures' volumes, so they have only the softening that comes from swelling. The modes are grouped by frequency, and their Grüneisen parameters are weighted by heat capacity. Those, the thermal pressures and any compliances are at the volume of 0 K with zero-point motion, and the mean coefficient is the thermal pressure over three times the modulus there.", "Wavevectors q are in the reciprocal axes of the conventional cell.", "The remaining notes are on the crystal's structure and ground state.", "The gap in r²SCAN is typically 20 to 30% too narrow, by our tests."], "structure": {"cell": {"a": 4.813, "b": 7.849, "c": 11.308}, "sites": [["La", "4a", 0.0033, 0.0592, 0.1686], ["Si", "4a", 0.0092, 0.1624, 0.8404], ["Si", "4a", 0.0194, 0.2935, 0.5834], ["Si", "4a", 0.0184, 0.4676, 0.0414], ["N", "4a", 0.0387, 0.3421, 0.9218], ["N", "4a", 0.158, 0.2071, 0.7068], ["N", "4a", 0.1673, 0.3896, 0.1667], ["N", "4a", 0.1793, 0.9826, 0.9081], ["N", "4a", 0.1963, 0.6517, 0.9924]], "relaxed_in": "r²SCAN", "starting_structure": "a calculated one from the Materials Project"}, "values": {"mean_linear_expansion_at_300_K_1e-6_per_K": 4.1, "expansion_by_axis_at_300_K_1e-6_per_K": {"a": 4.8, "b": 1.0, "c": 6.3}, "thermal_pressure_by_axis_at_300_K_MPa_per_K": {"a": 2.5, "b": 1.6, "c": 2.1}, "compliances_at_0_K_per_TPa": {"S11": 3.6, "S22": 3.68, "S33": 5.9, "S12": -0.7, "S13": -1.44, "S23": -1.54}, "mean_linear_expansion_by_temperature_1e-6_per_K": {"100 K": 1.9, "200 K": 3.1, "300 K": 4.1, "400 K": 4.7, "500 K": 5.2, "700 K": 5.7, "1000 K": 6.0, "1300 K": 6.1}, "mean_linear_expansion_from_300_to_1000_K_1e-6_per_K": 5.4, "fully_quasi_harmonic_expansion_at_300_K_1e-6_per_K": 4.1, "mean_gruneisen_parameter_at_300_K": 1.0, "mean_frequency_by_third_of_the_modes_cm-1": {"lowest": 204, "middle": 490, "highest": 904}, "gruneisen_parameter_by_third_of_the_modes": {"lowest": 1.3, "middle": 0.6, "highest": 1.1}, "part_of_mean_expansion_by_third_of_the_modes_1e-6_per_K": {"lowest": 2.6, "middle": 0.9, "highest": 0.6}, "thermal_pressure_at_300_K_MPa_per_K": 2.1, "zero_point_swelling_percent_of_volume": 0.67, "volume_at_300_K_Å3_per_atom": 11.97, "density_at_300_K_g_per_cm3": 4.52, "static_bulk_modulus_GPa": 174, "bulk_modulus_at_0_K_GPa": 172, "bulk_modulus_at_300_K_GPa": 171, "heat_capacity_at_constant_pressure_at_300_K_J_per_K_mol_atoms": 15.2, "specific_heat_at_300_K_J_per_g_K": 0.467, "calculated_wavevectors": [{"at": "q = (0, 0, 1/2)", "percent_of_zone": 50.0, "modes_as_cm-1_and_gruneisen_parameter": [[59, 1.4], [59, 1.4], [61, 1.3], [61, 1.3], [95, 2.1], [95, 2.1], [105, 2.4], [105, 2.4], [116, 1.5], [116, 1.5], [121, 1.3], [121, 1.3], [142, 2.5], [142, 2.5], [150, 2.2], [150, 2.2], [181, 0.92], [181, 0.92], [216, 1.4], [216, 1.4], [225, 0.55], [225, 0.55], [242, 0.86], [242, 0.86], [266, 0.74], [266, 0.74], [275, 0.6], [275, 0.6], [291, 0.66], [291, 0.66], [316, 0.57], [316, 0.57], [333, 0.46], [333, 0.46], [344, 0.57], [344, 0.57], [366, 0.78], [366, 0.78], [379, 0.52], [379, 0.52], [395, 0.45], [395, 0.45], [418, 0.56], [418, 0.56], [425, 0.36], [425, 0.36], [430, 0.66], [430, 0.66], [438, 0.33], [438, 0.33], [456, 0.68], [456, 0.68], [477, 0.44], [477, 0.44], [483, 0.67], [483, 0.67], [507, 0.54], [507, 0.54], [514, 0.59], [514, 0.59], [547, 0.54], [547, 0.54], [561, 0.62], [561, 0.62], [589, 0.68], [589, 0.68], [615, 0.56], [615, 0.56], [643, 0.84], [643, 0.84], [664, 0.77], [664, 0.77], [698, 1.31], [698, 1.31], [707, 1.17], [707, 1.17], [754, 1.13], [754, 1.13], [758, 1.16], [758, 1.16], [785, 1.03], [785, 1.03], [808, 0.94], [808, 0.94], [833, 1.07], [833, 1.07], [847, 1.04], [847, 1.04], [878, 1.12], [878, 1.12], [896, 1.13], [896, 1.13], [906, 1.16], [906, 1.16], [943, 0.94], [943, 0.94], [979, 0.78], [979, 0.78], [1004, 0.75], [1004, 0.75], [1034, 0.92], [1034, 0.92], [1098, 0.82], [1098, 0.82], [1134, 0.88], [1134, 0.88], [1194, 0.86], [1194, 0.86]]}, {"at": "q = (1/2, 0, 1/2)", "percent_of_zone": 50.0, "modes_as_cm-1_and_gruneisen_parameter": [[90, 3.2], [90, 3.2], [97, 3.1], [97, 3.1], [101, 2.2], [101, 2.2], [113, 2.3], [113, 2.3], [116, 2.4], [116, 2.4], [131, 1.7], [131, 1.7], [173, 0.77], [173, 0.77], [176, 0.7], [176, 0.7], [187, 0.44], [187, 0.44], [220, 0.36], [220, 0.36], [255, 0.84], [255, 0.84], [261, 1.18], [261, 1.18], [291, 0.45], [291, 0.45], [299, 0.49], [299, 0.49], [310, 0.54], [310, 0.54], [317, 0.5], [317, 0.5], [331, 0.23], [331, 0.23], [335, 0.6], [335, 0.6], [359, 0.75], [359, 0.75], [366, 0.68], [366, 0.68], [380, 0.74], [380, 0.74], [384, 0.58], [384, 0.58], [403, 0.42], [403, 0.42], [412, 0.34], [412, 0.34], [430, 0.34], [430, 0.34], [436, 0.45], [436, 0.45], [460, 0.5], [460, 0.5], [483, 0.62], [483, 0.62], [505, 0.91], [505, 0.91], [520, 0.53], [520, 0.53], [554, 0.62], [554, 0.62], [570, 0.83], [570, 0.83], [606, 0.63], [606, 0.63], [609, 0.72], [609, 0.72], [632, 0.69], [632, 0.69], [632, 0.7], [632, 0.7], [697, 1.13], [697, 1.13], [722, 1.12], [722, 1.12], [756, 1.19], [756, 1.19], [758, 1.16], [758, 1.16], [794, 0.97], [794, 0.97], [818, 0.97], [818, 0.97], [840, 1.15], [840, 1.15], [842, 1.16], [842, 1.16], [877, 1.01], [877, 1.01], [877, 1.02], [877, 1.02], [934, 1.05], [934, 1.05], [945, 1.07], [945, 1.07], [1011, 0.86], [1011, 0.86], [1014, 0.77], [1014, 0.77], [1031, 0.9], [1031, 0.9], [1064, 0.84], [1064, 0.84], [1145, 0.89], [1145, 0.89], [1147, 0.89], [1147, 0.89]]}]}, "ground_state": {"method": "r²SCAN", "program": "dft", "energy_above_hull_meV_per_atom": 0, "magnetic_order": "none"}, "notes_on_the_results": {"notes": ["As a check, a set that samples the zone more coarsely (one special wavevector, in a supercell of 72 atoms) gives a mean coefficient of 4.1 × 10⁻⁶/K and a mean Grüneisen parameter of 0.99, both at 300 K. Along an axis the two sets' coefficients differ by up to 0.4 × 10⁻⁶/K. Both sets were chosen by the learned potentials PET-MAD and PET-OMat, which give 4.1 and 3.5 × 10⁻⁶/K for the mean coefficient at 300 K, on structures that the potentials relaxed and DFT didn't.", "In the coarser set of wavevectors, the Grüneisen parameters of the groups of modes differ by up to 0.03, and their mean frequencies by up to 2%.", "No mode at these wavevectors has a negative Grüneisen parameter.", "In DFT the crystal has no imaginary mode at the wavevectors that were calculated for these numbers, near the volume that zero-point motion gives it. It is stable throughout the zone in the learned potentials PET-MAD and PET-OMat, on structures that the potentials relaxed and DFT didn't.", "A separate calculation of its harmonic spectrum, by frozen waves, found no imaginary mode at its own wavevectors."]}, "run_times": {"this_property": ["The learned potential PET-MAD, relaxation, and quasi-harmonic phonons in supercells (36-atom unit cell): 8.0 min on 16 vCPUs (AMD EPYC).", "The learned potential PET-OMat, relaxation, and quasi-harmonic phonons in supercells (36-atom unit cell): 3.2 min on 16 vCPUs (Intel Xeon).", "r²SCAN single point, 562 runs: from 7 s (36 atoms, 60 k-points) to 68 s (72 atoms, 18 k-points) on 16 vCPUs, summing to 4.9 h.", "Together these used 81 vCPU-hours."]}}